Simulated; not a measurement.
{"formula": "La3PO3", "space_group": "C2/m", "property": "electric field gradients and quadrupole couplings", "method": {"name": "r²SCAN", "program": "dft", "known_error": "In our tests on 74 crystals, 83 quadrupole couplings of various elements lay typically 10% from the measured ones, and within 25% four times in five, though small ones can be far off."}, "notes": ["The gradients are for atoms at rest. Vzz is the tensor's principal value of largest size. A coupling is the size of eQVzz/h, for the isotope's tabulated quadrupole moment Q (Stone, IAEA, INDC(NDS)-0833, 2021). A site's number counts its element's sites in the structure's order.", "The remaining notes are on the crystal's structure and ground state.", "The gap in r²SCAN is typically 20 to 30% too narrow, by our tests."], "caution": "Some of these results are doubtful; see the notes after them.", "values": {"sites": {"La1": {"Vzz_1e21_V_per_m2": -10.3, "asymmetry": 0.39, "Vzz_axis": "along b", "isotope": "139La", "quadrupole_coupling_size_MHz": 51.1, "highest_NQR_line_MHz": 10.8}, "La2": {"Vzz_1e21_V_per_m2": 13.8, "asymmetry": 0.06, "Vzz_axis": "at 78° to its shortest bond (to O)", "isotope": "139La", "quadrupole_coupling_size_MHz": 68.9, "highest_NQR_line_MHz": 14.8}, "La3": {"Vzz_1e21_V_per_m2": 22.7, "asymmetry": 0.63, "Vzz_axis": "at 74° to its shortest bond (to O)", "isotope": "139La", "quadrupole_coupling_size_MHz": 113, "highest_NQR_line_MHz": 23.2}, "P": {"Vzz_1e21_V_per_m2": 1.85, "asymmetry": 0.7}, "O1": {"Vzz_1e21_V_per_m2": 2.2, "asymmetry": 0.16, "isotope": "17O", "quadrupole_coupling_size_MHz": 1.36, "highest_NQR_line_MHz": 0.407}, "O2": {"Vzz_1e21_V_per_m2": 1.3, "asymmetry": 0.88, "isotope": "17O", "quadrupole_coupling_size_MHz": 0.807, "highest_NQR_line_MHz": 0.218}, "O3": {"Vzz_1e21_V_per_m2": 1.18, "asymmetry": 0.37, "isotope": "17O", "quadrupole_coupling_size_MHz": 0.731, "highest_NQR_line_MHz": 0.214}}}, "structure": {"cell": {"a": 13.786, "b": 3.959, "c": 12.097, "beta": 118.63}, "sites": [["La", "4i", 0.1164, 0, 0.4542], ["La", "4i", 0.1286, 0, 0.8807], ["La", "4i", 0.3435, 0, 0.7921], ["P", "4i", 0.3707, 0, 0.3172], ["O", "4i", 0.0634, 0, 0.2097], ["O", "4i", 0.3126, 0, 0.5864], ["O", "4i", 0.3391, 0, 0.9923]], "relaxed_in": "r²SCAN", "starting_structure": "a calculated one from the Open Quantum Materials Database"}, "ground_state": {"method": "r²SCAN", "program": "dft", "energy_above_hull_meV_per_atom": 50, "magnetic_order": "none"}, "notes_on_the_results": {"notes": ["Where the asymmetry is near 1, Vzz's sign and axis say little."]}, "run_times": {"this_property": ["r²SCAN single point with electric field gradients (14 atoms, 135 k-points): 22 s on 4 vCPUs (AMD EPYC)."]}}